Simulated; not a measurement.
{"formula": "Sc4Rh3Ag", "space_group": "P4/mmm", "property": "plasma frequency and Fermi velocity", "method": {"name": "r²SCAN", "program": "The DFT code and BoltzTraP2 26.3.1", "known_error": "In our tests on 28 metals, its plasma frequencies missed the measured ones by 13% in the median and were mostly too high, most of all in the magnets Fe and FeSn, at 1.7 and 2.6 times the measured."}, "notes": ["BoltzTraP2 interpolated the bands from 952 irreducible k-points. The sums over the Fermi surface are at 300 K, without spin–orbit coupling. The plasma frequency is Drude's, unscreened. All electrons are taken to have one mean free path λ, which isn't calculated. Correlations that make electrons heavier are left out."], "values": {"plasma_frequency_eV": 4.34, "rms_fermi_velocity_1e5_m_per_s": 5.53, "resistivity_times_mean_free_path_1e-16_ohm_m2": 15.5, "lowest_plasma_frequency_eV": 4.15, "highest_plasma_frequency_eV": 4.71, "resistivity_times_mean_free_path_along_best_axis_1e-16_ohm_m2": 14.0, "resistivity_times_mean_free_path_along_worst_axis_1e-16_ohm_m2": 16.4}, "structure": {"cell": {"a": 3.195, "c": 13.642}, "sites": [["Sc", "2g", 0, 0, 0.119], ["Sc", "2g", 0, 0, 0.3575], ["Rh", "1c", 0.5, 0.5, 0], ["Rh", "2h", 0.5, 0.5, 0.2407], ["Ag", "1d", 0.5, 0.5, 0.5]], "relaxed_in": "r²SCAN", "starting_structure": "a calculated one from the Alexandria database"}, "ground_state": {"method": "r²SCAN", "program": "dft", "energy_above_hull_meV_per_atom": 2, "magnetic_order": "none"}, "notes_on_the_results": {"notes": ["The plasma frequency is 4.15 eV in the ab plane and 4.71 along c, with a root mean square of 4.34. On their own k-mesh, these sums have 0.41 states per eV and atom at the Fermi level.", "The resistivity times λ is 16.4 × 10⁻¹⁶ Ω m² in the ab plane and 14.0 along c, with a harmonic mean of 15.5."]}, "run_times": {"this_property": ["r²SCAN single point with band energies, 2 runs (8 atoms, 288 k-points): 13 s (bands at 70 k-points) and 18 s (bands at 156 k-points) on 4 vCPUs (AMD EPYC).", "r²SCAN single point with band energies, 5 runs (8 atoms, 288 k-points): from 10 s (bands at 320 k-points) to 19 s (bands at 952 k-points) on 16 vCPUs (AMD EPYC), summing to 65 s.", "BoltzTraP2, band interpolation and Boltzmann transport, 4 runs (8 atoms, 8 bands): from 9 s (70 irreducible k-points) to 11 s (952 irreducible k-points) on 4 vCPUs (AMD EPYC), summing to 39 s.", "Together these used 22 vCPU-minutes."]}}